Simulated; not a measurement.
{"formula": "TlHg2MoF6", "space_group": "Immm", "property": "relaxed structure and formation energy", "method": {"name": "r²SCAN+U (U = 2.7 eV on Mo)", "program": "our DFT code", "known_error": "On oxides and halides with a U in our tests, it missed measured formation enthalpies by 0.03 eV per atom and volumes by 1% on average. Its competing phases and elements may have used any of our builds. Put on one zero, their energies agreed within 0.13 meV per atom in nine of ten, but about one magnetic run in fifty ended in another state."}, "notes": ["The values with spin–orbit coupling rest on a further run, with no atom moved and the spins started along c. All the others leave it out. In our tests on six compounds, our DFT code and VASP differed by 0.01 eV per atom on average in the coupling's effect on the formation energy.", "The hull is built from a list of measured and predicted phases of these elements, in the same method. Most of those were relaxed by a learned potential and then loosely by DFT, which in a few left the potential's cell as it was.", "The energies of the metals with a U, and of O₂, F₂ and Cl₂, each have a shift that is fitted to measured formation enthalpies.", "In our tests on fluorides of Cr and Co, the method favoured the metal's higher valence by about 0.2 eV per metal atom, which bears on the energy above the hull.", "A label such as F1 counts that element's sites, in the structure's order.", "Our list of phases has no other structure of this formula, so none was compared.", "The gap in r²SCAN+U may be too narrow, but a U on Mo or W can also open a gap in a crystal that is really a metal.", "r²SCAN+U can choose the wrong magnetic order, or give one to a crystal that really has none.", "A U can give moments to a compound with one d electron that really has none, as it does the metal SrVO₃, and VO₂, whose ions really pair."], "caution": "Some of these results are doubtful; see the notes after them.", "structure": {"cell": {"a": 6.015, "b": 7.496, "c": 9.509}, "sites": [["Tl", "2a", 0, 0, 0], ["Hg", "4j", 0.5, 0, 0.1957], ["Mo", "2c", 0.5, 0.5, 0], ["F", "4i", 0, 0, 0.2986], ["F", "8n", 0.2724, 0.3275, 0]], "relaxed_in": "r²SCAN+U (U = 2.7 eV on Mo)", "before_relaxation": {"source": "a calculated one from the Alexandria database", "space_group": "Immm", "cell": {"a": 6.314, "b": 7.722, "c": 9.692}, "sites": [["Tl", "2a", 0, 0, 0], ["Hg", "4j", 0.5, 0, 0.1953], ["Mo", "2c", 0.5, 0.5, 0], ["F", "4i", 0, 0, 0.2985], ["F", "8n", 0.2793, 0.3287, 0]]}}, "values": {"formation_energy_eV_per_atom": -1.977, "energy_above_hull_meV_per_atom": 101, "band_gap_eV": 1.28, "gap_is_direct": false, "least_direct_gap_eV": 1.38, "density_g_per_cm3": 6.32, "volume_Å3_per_atom": 21.44, "magnetic_order": "ferromagnetic", "kind_of_order_is_decided_in_this_method": false, "net_moment_μB_per_formula_unit": 1.0, "formation_energy_with_spin_orbit_eV_per_atom": -1.941, "band_gap_with_spin_orbit_eV": 1.28, "dimensions_of_bonding": 3, "is_polar": false, "nearest_neighbours_Å": {"Mo–F": 1.88, "Tl–F": 2.84, "Hg–F": 3.16}, "neighbours": {"Tl": "6 F (2 at 2.84 and 4 at 2.95 Å) and 4 Hg at 3.54 Å [TlF₆ octahedron, angles 67 to 113°]", "Hg": "12 F at 3.16 to 3.75 Å, 2 Tl at 3.54 Å and 1 Hg at 3.72 Å", "Mo": "6 F (4 at 1.88 and 2 at 1.92 Å) [MoF₆ octahedron, angles 87 to 93°]", "F1": "1 Mo at 1.92 Å, 1 Tl at 2.84 Å and 4 Hg (2 at 3.16 and 2 at 3.75 Å)", "F2": "1 Mo at 1.88 Å, 1 Tl at 2.95 Å (Mo–F–Tl 167°) and 4 Hg (2 at 3.37 and 2 at 3.57 Å)"}, "lowest_mixture_of_other_formulas": [{"formula": "Tl2MoF6", "space_group": "P-1", "share_of_atoms": 0.45, "formation_energy_eV_per_atom": -2.464, "structure_is_from": "OQMD"}, {"formula": "HgF", "space_group": "I4/mmm", "share_of_atoms": 0.3, "formation_energy_eV_per_atom": -1.368, "structure_is_from": "the Materials Project"}, {"formula": "MoF3", "space_group": "R-3c", "share_of_atoms": 0.2, "formation_energy_eV_per_atom": -2.795, "structure_is_from": "the Materials Project"}, {"formula": "Hg", "share_of_atoms": 0.05}], "energy_above_that_mixture_meV_per_atom": 101}, "notes_on_the_results": {"notes": ["DFT reaches this structure both by itself and after a learned potential has taken the relaxation's first steps. No distortion of lower symmetry was looked for, except any that an order of spins or orbitals brings, so the crystal may be unstable against one.", "Another state ties with parallel spins, which are shown by convention.", "The lowest orders that were compared lie within 1 meV per magnetic atom of each other, so in this method the crystal would order only below about 10 K, if at all, unless other pairs of spins couple more strongly.", "Through its 6 F, Tl shares faces with 8 Hg, and corners with 6 Mo. Through its 12 F, Hg shares faces with 4 Tl, 6 Hg and 4 Mo, and corners with 12 Hg. Through its 6 F, Mo shares faces with 8 Hg, and corners with 6 Tl.", "The formation energy is relative to hcp Tl, solid Hg, Mo's fitted energy and F₂'s fitted energy.", "The magnetic order is undecided, since the lowest states are too close to rank with confidence.", "The gap depends on the order: in r²SCAN+U and on the same k-points, another state, with opposed spins and no net moment, has a gap that is 0.10 eV wider.", "Occupations of the d shells' natural orbitals, out of 1 for each spin, with U = 2.7 eV on Mo: Mo, majority 0.96, 0.34, 0.33, 0.29, 0.27 and minority 0.32 × 2, 0.26, 0.25, 0.20.", "The electrons with a U may settle in several states, and this is the lowest that a search found in this cell.", "The band gap is indirect, from the zone-boundary point k = (0.5, 0.5, 0.5) to Γ. Both edges of the gap belong to the majority spin. The least direct gap within one spin lies at the zone-boundary point k = (0.5, 0.5, 0.5). Here k is in the reciprocal axes of the conventional cell."]}, "run_times": {"relaxation_and_ground_state": ["The learned potential PET-MAD, first guess at the structure, which DFT may not use (10 atoms): 15 s on 4 vCPUs (AMD EPYC).", "Our DFT code, r²SCAN+U single point, 14 runs: from 9 s (10 atoms, 45 k-points, light settings) to 35 s (20 atoms, 24 k-points, spin-polarised, light settings) on 4 vCPUs (Intel Xeon), summing to 3.6 min.", "Our DFT code, r²SCAN+U single point (20 atoms, 32 k-points, spin-polarised, light settings): 4 s on 16 vCPUs (AMD EPYC).", "Our DFT code, r²SCAN+U search for the lowest filling of the orbitals, 3 runs (10 atoms, 16 k-points, spin-polarised, light settings): 13 s to 2.8 min each on 4 vCPUs (Intel Xeon), summing to 5.6 min.", "Our DFT code, r²SCAN+U relaxation, 2 runs (10 atoms, spin-polarised): 37 s (45 k-points, 9 steps) and 40 s (32 k-points, 7 steps) on 4 vCPUs (Intel Xeon).", "Our DFT code, r²SCAN+U relaxation, 2 runs (spin-polarised, 2 steps): 10 s (10 atoms, 192 k-points) and 26 s (20 atoms, 96 k-points) on 16 vCPUs (Intel Xeon).", "Our DFT code, r²SCAN+U single point with band energies, 2 runs (10 atoms, 192 k-points, spin-polarised): 11 s (bands at 32 k-points) and 14 s (bands at 71 k-points) on 16 vCPUs (Intel Xeon).", "Our DFT code, r²SCAN+U single point with band energies (10 atoms, 32 k-points, bands at 14 k-points, spin-polarised): 16 s on 4 vCPUs (Intel Xeon).", "Our DFT code, r²SCAN+U+SOC single point with band energies (10 atoms, 32 k-points, bands at 14 k-points): 14 s on 16 vCPUs (Intel Xeon).", "Together these used 65 vCPU-minutes."]}}